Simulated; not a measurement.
{"formula": "MgWO4", "space_group": "P2/c", "property": "the gap in a hybrid made for molecules, with unscreened exchange at long range", "method": {"name": "a long-range corrected hybrid, starting from the crystal as relaxed in r²SCAN", "program": "dft", "settings": {"hybrid": "CAM-B3LYP"}, "run_in": "CAM-B3LYP", "as_run": ["The DFT code calculated the crystal as relaxed in r²SCAN, with no atom moved, in CAM-B3LYP, which has 19% exact exchange at short range and 65% at long range, with parameters fitted to molecules."], "in_general": "CAM-B3LYP (Yanai et al., 2004) and LC-ωPBE (Vydrov and Scuseria, 2006) lack a crystal's screening. Spin–orbit coupling and zero-point motion are left out. Allowing for those, in our tests CAM-B3LYP's gaps were 1 to 3 eV too wide in semiconductors and main-group oxides, and LC-ωPBE's 4 to 5, reaching 5 and 7 with partly filled d shells. CAM-B3LYP was within about 1 eV in alkali halides and alkaline-earth fluorides. The DFT code gives the levels and the moments. Our own scripts find the band edges, taking levels between the k-mesh's points from a like hybrid of shorter range."}, "notes": ["The DFT code calculated the crystal as relaxed in r²SCAN, with no atom moved, in CAM-B3LYP, which has 19% exact exchange at short range and 65% at long range, with parameters fitted to molecules."], "values": {"band_gap_by_CAM-B3LYP_in_eV": 8.04}, "structure": {"cell": {"a": 4.685, "b": 5.687, "c": 4.923, "beta": 90.5}, "sites": [["Mg", "2e", 0, 0.1712, 0.25], ["W", "2f", 0.5, 0.6827, 0.25], ["O", "4g", 0.243, 0.1229, 0.5995], ["O", "4g", 0.284, 0.3925, 0.0634]], "relaxed_in": "r²SCAN", "starting_structure": "a measured one from the Crystallography Open Database"}, "notes_on_the_results": {"notes": ["Band gap (CAM-B3LYP): 8.04 eV, indirect, from a point near k = (0.31, 0, −0.3) to the zone-boundary point k = (0, 0.5, 0). The least direct gap is 8.06 eV, at the zone-boundary point k = (0, 0.5, 0). r²SCAN's own gap is 3.80 eV, from the zone-boundary point k = (0.5, 0, 0) to the zone-boundary point k = (0, 0.5, 0), and its least direct gap is 3.88 eV. Here k is in the reciprocal axes of the conventional cell."]}, "run_times": {"this_calculation": ["CAM-B3LYP single point (12 atoms, 48 k-points): 26 s on 16 vCPUs (Intel Xeon).", "The DFT code, double-range-separated hybrid single point with band energies (12 atoms, 48 k-points, bands at 7 k-points): 31 s on 16 vCPUs (AMD EPYC).", "Together these used 15 vCPU-minutes."]}}